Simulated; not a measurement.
{"formula": "Sc2Se2S", "space_group": "C2/m", "property": "point defect", "of": {"defect": "F on S's site"}, "method": {"name": "DD-RSH-CAM supercell at one k-point, with the atoms held where r²SCAN left them after a search in PBEsol, and corrected for its size", "program": "VASP 6.6.1, with our DFT code for the band gap and the permittivities, and pydefect 0.10.1 for the correction", "known_error": "Seventeen donors' levels were 0.19 eV from measured ones on average, but the six deeper than 0.1 eV were 0.4 off and the worst 1.7."}, "notes": ["Charges from +1 to −1 were calculated, in a supercell of 50 atoms whose images lie 10.5 Å apart. There, at one mean-value k-point, away from Γ, VASP relaxed ten defect structures with PBEsol, and then, with r²SCAN, the best at each charge that the defect held. A relaxation stops, often at its first step in the second functional, once it is predicted to gain under 4 meV more in the first or 8 meV in the second, and that gain is counted. One that runs out of steps may have up to 50 meV left. The size correction (after Kumagai and Oba) uses a static permittivity of 21 to 25 by axis.", "Only the nearest neighbours are listed, so longer bonds may be left out.", "A shallow level's depth isn't the hybrid's own, since the model takes its mass and permittivity from the study in r²SCAN."], "caution": "Some of these results are doubtful; see the notes after them.", "structure": {"cell": {"a": 6.524, "b": 11.458, "c": 6.487, "beta": 107.19}, "sites": [["Sc", "2a", 0, 0, 0], ["Sc", "2d", 0, 0.5, 0.5], ["Sc", "4g", 0, 0.3376, 0], ["Se", "8j", 0.2422, 0.164, 0.252], ["S", "4i", 0.2746, 0, 0.7685]], "relaxed_in": "r²SCAN", "starting_structure": "a calculated one, made by putting other elements into a structure from the Materials Project or the Crystallography Open Database and relaxing it with the learned potential PET-OMat"}, "values": {"host_band_gap_eV": 1.8, "stable_charges": [1, 0], "transition_levels": [{"charges": "+1/0", "above_valence_band_eV": 1.79, "below_conduction_band_eV": 0.01, "kind": "shallow donor"}]}, "ground_state": {"method": "r²SCAN", "program": "our DFT code", "energy_above_hull_meV_per_atom": 8, "magnetic_order": "none"}, "notes_on_the_results": {"notes": ["VASP then ran DD-RSH-CAM on two of the defect's structures and on the perfect cell, with the atoms held. Those are the states that were stable in r²SCAN or might become so, and the hybrid hasn't tested any other charge. The valence-band top is the perfect cell's highest level, moved by r²SCAN's step from its k-point to the true top, and the gap of 1.8 eV is DD-RSH-CAM's by our DFT code. DD-RSH-CAM's share of exact exchange falls from 100% at short range to 12% at long range, which is the inverse of the crystal's electronic permittivity, and is half way between at 0.4 Å.", "As the Fermi level rises through the gap, the defect's charge goes from +1 to 0. (+1/0) is shallow: no deeper state of its electron was found, and a hydrogen-like model with a calculated band mass of 0.46 free-electron masses binds it by roughly 0.012 eV. No negative state was found to be stable in the gap.", "Counting from the valence-band top, the study from r²SCAN's energies, in HSE06's gap of 1.5 eV, has (+1/0) shallow, about 0.012 eV from the conduction-band bottom by a hydrogen-like model.", "At a charge of +1, it has 3 Sc at 2.15 to 2.36 Å, where S had 4 Sc at 2.56 to 2.66 Å (of which 1 Sc is now 3.53 Å away), and lies 0.6 Å off the site.", "In DD-RSH-CAM some of the charge is in a band at a charge of 0, so that state is left out.", "At a charge of −1 the extra electrons spread widely from each of the search's usual starting structures that settled in PBEsol, whose conduction band lies too low. So four distorted starting structures were relaxed again at a k-point where that band lies 0.39 eV higher. None gave a settled structure with those electrons localised in the gap. A DX centre isn't ruled out.", "These further numbers aren't settled. A state at a charge of 0 isn't counted, since some of the charge is in a band. If it is counted, then by DD-RSH-CAM's own states, at +1 and 0, (+1/0) lies 0.15 eV inside the conduction band. The energy of so spread an electron depends on the cell. At its one k-point, the perfect crystal's lowest empty level lies 0.45 eV above the conduction-band bottom, and the electron gains up to 0.21 eV by exchange with itself.", "The remaining notes are on the crystal's structure and ground state.", "At its size, the gap in r²SCAN is typically 20 to 40% too narrow, by our tests, and can be under half the real one."]}, "run_times": {"this_property": ["Our DFT code, r²SCAN DFPT permittivity and Born charges with their ground state (10 atoms, 80 k-points, further k-points of its own for the field's response): 56 s on 16 vCPUs (AMD EPYC).", "Our DFT code, RPA@r²SCAN dielectric matrix at one q-point with its ground state (10 atoms, 3 k-points, 966 empty bands, 150 eV screening cutoff): 11 s on 16 vCPUs (AMD EPYC).", "Our DFT code, DD-RSH-CAM single point (10 atoms, 80 k-points): 1.7 min on 16 vCPUs (Intel Xeon 6975P-C).", "Our DFT code, DD-RSH-CAM's screened stand-in single point with band energies (10 atoms, 80 k-points, bands at 2 k-points): 2.4 min on 16 vCPUs (Intel Xeon).", "Our DFT code, r²SCAN single point (10 atoms, 36 k-points): 5 s on 4 vCPUs (AMD EPYC 9R45).", "Our DFT code, HSE06 single point with band energies (10 atoms, 80 k-points, bands at 2 k-points): 2.6 min on 16 vCPUs (Intel Xeon).", "Our DFT code, r²SCAN single point with band energies (10 atoms, 100 k-points, bands at 4 k-points): 13 s on 4 vCPUs (Intel Xeon 6975P-C).", "Our DFT code, r²SCAN DFPT Γ-point phonons, permittivity and Born charges with their ground state (10 atoms, 80 k-points, further k-points of its own for the field's response): 3.5 min on 4 vCPUs (Intel Xeon Gold 6455B).", "pydefect, finite-size charge corrections, 10 runs: 2 to 4 s each on 4 vCPUs, summing to 28 s.", "Its runs, timed or not, include those on the perfect crystal, and the semilocal search for the defect's structures."]}}